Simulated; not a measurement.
{"material": "anatase TiO₂, as a (001) film at −2% biaxial strain", "wanted": "its permittivity, soft modes and gap, as a capacitor's dielectric", "series": ["anatase TiO₂, as a (001) film under biaxial strain: the strain changes", "anatase TiO₂, as a (hkl) film at −2% biaxial strain: the film's plane changes"], "method": "Plane-wave PAW DFT in VASP 6.6.1 (a patched build, r10), at 0 K and without spin, in a neutral periodic cell, Ti₈O₁₆. It has a cutoff of 600 eV, mostly the GW potentials, a correction for Pulay stress, and 8 k-points, moved a quarter of a step off Γ. The learned potential PET-MAD searched for distortions from 33 shaken starts, and PBEsol relaxed its lowest minimum. Each functional relaxed the atoms and the lattice itself, and went on downhill wherever a vibration at Γ was unstable, alone or with a strain, whose stiffness was taken from the learned potential. So only distortions with this cell's period were tried. The film is a bulk cell with no surfaces, which can stretch and shear out of its plane. Its strain is counted from the stress-free cell's lattice in the same functional, made tetragonal at its own volume, and is positive in tension. Force constants are by central differences: along all 69 directions in PBEsol, and along the soft and polar ones (13 in r²SCAN+rVV10 and 13 in the LDA) in the others, with PBEsol's between the rest. Optical permittivities and Born charges are by perturbation theory, which VASP doesn't have for meta-GGAs. So each permittivity that is labelled r²SCAN+rVV10 has that functional's structure and forces, but PBEsol's optical part and Born charges on that structure. For fields of 1 MV/cm, the atoms are relaxed at fixed strain under the field's forces on their zero-field Born charges, with the symmetry that the field leaves. Gaps are on a finer mesh through Γ. A hybrid's is for the r²SCAN+rVV10 structure, as PBEsol's gap there plus the hybrid's change from it on a coarse mesh. The dielectric-dependent hybrid is PBE0 with its share of exact exchange set to 1 over PBEsol's mean optical permittivity there.", "definitions": "Permittivities are relative and at fixed strain, for one domain with classical ions at 0 K, and have no part from moving walls, hopping defects or carriers. a, b and c are the conventional axes of the ideal anatase structure, as this cell deforms them. Where it shears them, values along a, b and c are along the three perpendicular directions that lie nearest to them. A mean is a third of the trace. A numerical range is for every force constant being 0.1 eV/Å² stiffer or softer, and a permittivity is given as over a value where a direction that carries a dipole is too flat to resolve. The permittivity between two fields is the change in electric displacement over the change in field, each applied to the relaxed cell. An axis's soft mode is the lowest transverse vibration that gives at least a tenth of the ions' permittivity along it, or else the one that gives most. Where several give about a tenth, a slight change in the forces can change which that is. Even with no strain, a film's plane can split equal vibrations, and so their share. A negative frequency is an imaginary one. A polar distortion is one that allows a polarisation which the ions on their ideal sites wouldn't, and may be only a dopant's off-centring. Shifts are from the nearest ideal sites, less the anions' mean shift. Their polarisation has no part from the electrons, and includes that of the atoms that move around a dopant or vacancy, which isn't ferroelectricity. Space groups hold within 0.012 Å, and coordinations are Hoppe's effective ones. A cell's framework is the bonds of the cations on Ti's sites, up to 1.3 times each one's mean length. The cell counts as its phase while it keeps most of the ideal framework's bonds, gains few others, and keeps roughly its shape, so it may be tilted, distorted, or rebuilt around a dopant.", "known_errors": ["Against measurements, where the first method is judged by marks that were set beforehand. In these checks alone, a cell with any polar distortion counts as having a 1/ε of 0, since none of the measured crystals is ferroelectric.", "1/ε of rutile, anatase, SnO₂ and GeO₂ at room temperature, in r²SCAN+rVV10, PBEsol and the LDA: 7 values are off by a mean 27%, 31% and 21%, or with signs −23%, −31% and −19% (mark 20%). That misses.", "1/ε of rutile, titanates and BaZrO₃ under 50 K, in r²SCAN+rVV10, PBEsol and the LDA: 6 values are off by a mean 32%, 49% and 31%, or with signs −27%, −49% and −2.7% (mark 20%). That misses.", "1/ε between undoped oxides or their axes, in r²SCAN+rVV10, PBEsol and the LDA: 20 changes are off by 23%, 24% and 26% of their mean size (mark 50%); the sign is right in 20, 20 and 20 of 20 (mark 80%). That passes. Scored again afterwards, with each polar cell's own permittivity: 20 changes are off by 24%, 26% and 26% of their mean size; the sign is right in 20, 19 and 20 of 20.", "Anatase's soft mode under strain, with no measurement on strained rutile, in r²SCAN+rVV10, PBEsol and the LDA: 3 changes are off by 113%, 121% and 62% of their mean size (mark 50%); the sign is right in 3, 3 and 3 of 3 (mark 100%). That misses.", "SrTiO₃'s permittivity between ±1 MV/cm at room temperature, from a fit that is probably extrapolated, and which of two directions in rutile a field lowers more, in r²SCAN+rVV10, PBEsol and the LDA: 1 value is off by 39%, 54% and 17%, or with signs 39%, 54% and 17% (mark 30%); the sign is right in 1, 1 and 1 of 1 (mark 100%). That misses.", "Undoped oxides' soft modes at room temperature, in r²SCAN+rVV10, PBEsol and the LDA: 11 values are off by a mean 17%, 27% and 15%, or with signs −14%, −27% and −9% (mark 15%). That misses.", "Lattice constants from rutile to RuO₂, IrO₂ and SnO₂, in r²SCAN+rVV10, PBEsol and the LDA: 6 changes are off by 10%, 17% and 16% of their mean size (mark 20%); the sign is right in 6, 6 and 6 of 6 (mark 100%). That passes.", "Undoped oxides' lattice constants at room temperature, in r²SCAN+rVV10, PBEsol and the LDA: 12 values are off by a mean 0.2%, 0.3% and 1.2%, or with signs −0.2%, −0.3% and −1.2% (mark 0.5%). That passes.", "Undoped oxides' optical permittivity, which for the first method is PBEsol's on its structure, in r²SCAN+rVV10, PBEsol and the LDA: 7 values are off by a mean 15%, 16% and 15%, or with signs 15%, 16% and 15% (mark 10%). That misses.", "Undoped oxides' gaps, mostly optical ones, in HSE06, the dielectric-dependent hybrid, r²SCAN+rVV10, PBEsol and the LDA: 18 values are off by a mean 8%, 6%, 29%, 42% and 40%, or with signs −2.6%, 3.0%, −29%, −42% and −40% (mark 10%); 11 changes are off by 38%, 20%, 38%, 48% and 43% of their mean size (mark 50%); the sign is right in 10, 11, 10, 9 and 10 of 11 (mark 80%). That passes.", "A ferroelectric cell's permittivity is that of one frozen domain. So a dopant or strain that makes it more polar can lower it here, and yet raise it at room temperature, by bringing the Curie point nearer. No such permittivity has a check against measurements.", "A finer k-mesh moved a soft mode's force constant by up to 0.1 eV/Å² in rutile, anatase and SrTiO₃, which is about 3% of a permittivity of 100, and 30% of one of 1,000. Equivalent axes can differ by as much. Four cases were repeated whole on finer meshes, which moved their gaps by under 1%.", "In the first 63 repeats in Quantum ESPRESSO, with other potentials, PBEsol's 1/ε differed by a median 3%. Soft crystals differed more: KTaO₃'s permittivity was about 330 here and 2,500 there, and BaO's 109 and 75.", "The learned potential slightly favours polar forms. Of the first 135 cells that were searched again from another seed, two ended lower, by 1 and 4 meV per formula unit. "], "static_permittivity_normal_to_the_film": {"r²SCAN+rVV10": 27.4, "PBEsol": 29.1, "LDA": 26.9}, "static_permittivity_along_a_b_c": {"r²SCAN+rVV10": [40.0, 40.0, 27.4], "PBEsol": [42.3, 42.3, 29.1], "LDA": [37.9, 37.9, 26.9]}, "mean_static_permittivity": {"r²SCAN+rVV10": 35.8, "PBEsol": 37.9, "LDA": 34.2}, "optical_permittivity_along_a_b_c": {"PBEsol on the r²SCAN+rVV10 structure": [6.81, 6.81, 6.14], "PBEsol": [6.79, 6.79, 6.14], "LDA": [6.82, 6.82, 6.15]}, "normal to the film": {"static_permittivity's_numerical_range": {"r²SCAN+rVV10": [27.2, 27.6], "PBEsol": [28.9, 29.3], "LDA": [26.7, 27.0]}, "permittivity_between_fields_of_±1_MV_per_cm": {"r²SCAN+rVV10": 27.4, "PBEsol": 29.1, "LDA": 26.9}, "polarisation_gained_in_each_field_uC_per_cm2": {"r²SCAN+rVV10": [2.34, 2.34], "PBEsol": [2.49, 2.49], "LDA": [2.29, 2.29]}, "energy_stored_in_each_field_J_per_cm3": {"r²SCAN+rVV10": [1.17, 1.17], "PBEsol": [1.24, 1.24], "LDA": [1.15, 1.15]}}, "soft_mode_along_a_b_c_per_cm": {"r²SCAN+rVV10": [268, 268, 333], "PBEsol": [255, 255, 320], "LDA": [261, 261, 342]}, "its_share_of_the_ions'_permittivity": {"r²SCAN+rVV10": [0.64, 0.64, 1.0], "PBEsol": [0.63, 0.63, 1.0], "LDA": [0.59, 0.59, 1.0]}, "the_cell's_lowest_and_highest_optical_vibration_per_cm": {"PBEsol": [56, 840]}, "gap_eV": {"r²SCAN+rVV10": 2.75, "PBEsol": 2.34, "LDA": 2.33, "HSE06": 3.9, "dielectric-dependent hybrid": 3.72}, "dielectric-dependent_hybrid's_share_of_exact_exchange": 0.152, "space_group": {"r²SCAN+rVV10": "I4_1/amd", "PBEsol": "I4_1/amd", "LDA": "I4_1/amd"}, "a_b_c_A": {"r²SCAN+rVV10": [3.699, 3.699, 9.834], "PBEsol": [3.694, 3.694, 9.869], "LDA": [3.667, 3.667, 9.782]}, "angles_deg": {"r²SCAN+rVV10": [90.0, 90.0, 90.0], "PBEsol": [90.0, 90.0, 90.0], "LDA": [90.0, 90.0, 90.0]}, "volume_per_formula_unit_A3": {"r²SCAN+rVV10": 33.64, "PBEsol": 33.68, "LDA": 32.89}, "mean_polar_shift_of_Ti_along_a_b_c_A": {"r²SCAN+rVV10": [0.0, 0.0, 0.0], "PBEsol": [0.0, 0.0, 0.0], "LDA": [0.0, 0.0, 0.0]}, "as_a_film": {"normal_along_a_b_c": [0.0, 0.0, 1.0], "mean_stress_in_the_plane_GPa": {"r²SCAN+rVV10": -5.9, "PBEsol": -5.4, "LDA": -5.7}, "energy_over_the_stress-free_cell_meV_per_formula_unit": {"r²SCAN+rVV10": 25.5, "PBEsol": 23.5, "LDA": 24.1}}, "what_explains_them_in_r²SCAN+rVV10": {"by_element": {"Ti": {"mean_bond_A": 1.931, "shortest_bond_A": 1.904, "coordination": 5.9, "largest_shift_A": 0.0, "mean_PBEsol_born_charge_along_a_b_c_e": [6.56, 6.56, 5.57]}, "O": {"largest_shift_A": 0.04, "mean_PBEsol_born_charge_along_a_b_c_e": [-3.28, -3.28, -2.78]}}, "framework's_bonds": {"ideal": 48, "lost": 0, "new": 0}, "valence_edge": {"over_the_mean_potential_at_the_oxygen_cores_eV": 122.24, "elements'_shares": {"O": 0.98}}, "conduction_edge": {"over_the_mean_potential_at_the_oxygen_cores_eV": 124.99, "elements'_shares": {"Ti": 0.98}}}, "changes": {"from": "anatase TiO₂, as a (001) film at 0% biaxial strain", "1000 over the static permittivity normal to the film": {"r²SCAN+rVV10": 0.5, "PBEsol": 0.6, "LDA": 0.7, "methods_agree_on_the_sign": "too close to tell"}, "1000 over the mean static permittivity": {"r²SCAN+rVV10": 7.0, "PBEsol": 7.2, "LDA": 6.8, "methods_agree_on_the_sign": "yes"}, "the permittivity between fields of ±1 MV/cm normal to the film": {"r²SCAN+rVV10": -0.4, "PBEsol": -0.5, "LDA": -0.5, "methods_agree_on_the_sign": "too close to tell"}, "the gap, in eV": {"r²SCAN+rVV10": 0.2, "PBEsol": 0.2, "LDA": 0.22, "HSE06": 0.21, "dielectric-dependent hybrid": 0.22, "methods_agree_on_the_sign": "yes"}}, "wholly_in_r²SCAN+rVV10": {"method": "The same structure and force constants, with r²SCAN+rVV10's own optical permittivity and Born charges, from finite fields on a k-mesh of their own. In tests in PBEsol, such meshes made the optical permittivity 2 to 3% too low.", "static_permittivity_along_a_b_c": [38.2, 38.2, 26.2], "optical_permittivity_along_a_b_c": [6.1, 6.1, 5.59]}, "r²SCAN+rVV10_structure": {"cell_A": [[3.699, 3.699, 0.0], [3.699, -3.699, 0.0], [0.0, 0.0, -9.834]], "fractional_positions": {"Ti": "0.0000 0.5000 0.5000; 0.5000 0.0000 0.5000; 0.2500 0.2500 0.2500; 0.0000 0.0000 0.0000; 0.2500 0.7500 0.7500; 0.7500 0.2500 0.7500; 0.7500 0.7500 0.2500; 0.5000 0.5000 0.0000", "O": "0.0000 0.5000 0.2959; 0.0000 0.5000 0.7041; 0.0000 0.0000 0.7959; 0.5000 0.0000 0.2959; 0.2500 0.2500 0.0459; 0.2500 0.2500 0.4541; 0.5000 0.0000 0.7041; 0.0000 0.0000 0.2041; 0.2500 0.7500 0.5459; 0.2500 0.7500 0.9541; 0.5000 0.5000 0.7959; 0.7500 0.2500 0.5459; 0.7500 0.7500 0.0459; 0.7500 0.7500 0.4541; 0.7500 0.2500 0.9541; 0.5000 0.5000 0.2041"}}, "run_times": ["a search with the learned potential PET-MAD, 2 runs (24 atoms): 53 to 60 s each on 16 vCPUs (AMD EPYC).", "PBEsol relaxation in VASP, 4 runs (24 atoms): 94 to 194 s each on 16 vCPUs (AMD EPYC, Intel Xeon).", "PBEsol forces on displaced atoms in VASP, 2 runs (24 atoms): 323 to 558 s each on 16 vCPUs (AMD EPYC).", "r²SCAN+rVV10 relaxation in VASP, 2 runs (24 atoms): 640 to 734 s each on 16 vCPUs (AMD EPYC, Intel Xeon).", "PBEsol permittivity and Born charges by perturbation theory in VASP, 3 runs (24 atoms): 533 to 895 s each on 16 vCPUs (AMD EPYC, Intel Xeon).", "r²SCAN+rVV10 forces on displaced atoms in VASP, 2 runs (24 atoms): 898 to 1,053 s each on 16 vCPUs (AMD EPYC).", "r²SCAN+rVV10 relaxation under constant forces in VASP (24 atoms): 462 s on 16 vCPUs (Intel Xeon).", "r²SCAN+rVV10 levels on a fine mesh in VASP (24 atoms): 378 s on 16 vCPUs (AMD EPYC).", "PBEsol relaxation under constant forces in VASP (24 atoms): 96 s on 16 vCPUs (AMD EPYC).", "PBEsol levels on a fine mesh in VASP, 3 runs (24 atoms): 229 to 258 s each on 16 vCPUs (AMD EPYC).", "LDA relaxation in VASP, 2 runs (24 atoms): 190 to 209 s each on 16 vCPUs (AMD EPYC, Intel Xeon).", "LDA forces on displaced atoms in VASP, 2 runs (24 atoms): 213 to 302 s each on 16 vCPUs (AMD EPYC).", "LDA permittivity and Born charges by perturbation theory in VASP (24 atoms): 942 s on 16 vCPUs (AMD EPYC).", "LDA relaxation under constant forces in VASP (24 atoms): 119 s on 16 vCPUs (AMD EPYC).", "LDA levels on a fine mesh in VASP (24 atoms): 299 s on 16 vCPUs (AMD EPYC).", "HSE06 single point in VASP, 2 runs (24 atoms): 485 to 569 s each on 32 vCPUs (AMD EPYC).", "dielectric-dependent hybrid single point in VASP (24 atoms): 438 s on 32 vCPUs (Intel Xeon).", "r²SCAN+rVV10 permittivity and Born charges in finite fields in VASP (24 atoms): 2,408 s on 32 vCPUs (AMD EPYC)."]}